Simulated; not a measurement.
{"formula": "Rb2Te", "space_group": "P6_3/mmc", "property": "relaxed structure and formation energy", "method": {"name": "r²SCAN+rVV10", "program": "dft", "known_error": "On compounds with a large volume per atom in our tests, it missed measured formation enthalpies by 0.06 eV per atom and volumes by 1.7% on average. Its competing phases and elements may have used one too. Put on one zero, their energies agreed within 0.13 meV per atom in nine of ten, but about one magnetic run in fifty ended in another state."}, "notes": ["A learned potential took the relaxation's first steps, and DFT finished it. No distortion of lower symmetry was looked for, except any that an order of spins or orbitals brings, so the crystal may be unstable against one.", "The values with spin–orbit coupling rest on a further run, with no atom moved. All the others leave it out.", "The hull is built from a list of measured and predicted phases of these elements, in the same method. Most of those were relaxed by a learned potential and then loosely by DFT, which in a few left the potential's cell as it was.", "A label such as Rb1 counts that element's sites, in the structure's order.", "The formation energy is relative to bcc Rb and trigonal Te.", "A real form can lie above another if it is made at high pressure or temperature. DFT can also misrank two forms, as r²SCAN puts rutile above anatase, and hcp Co above bcc.", "The gap in r²SCAN+rVV10 is typically 20 to 30% too narrow, by our tests.", "With spin–orbit coupling a gap in r²SCAN+rVV10 is usually too narrow, so it needn't be nearer the real one than the gap without."], "values": {"formation_energy_eV_per_atom": -1.188, "energy_above_hull_meV_per_atom": 10, "cohesive_energy_eV_per_atom": 2.58, "band_gap_eV": 2.03, "gap_is_direct": true, "least_direct_gap_eV": 2.03, "density_g_per_cm3": 4.0, "volume_Å3_per_atom": 41.27, "magnetic_order": "none", "formation_energy_with_spin_orbit_eV_per_atom": -1.183, "band_gap_with_spin_orbit_eV": 1.93, "least_direct_gap_with_spin_orbit_eV": 1.93, "dimensions_of_bonding": 3, "is_polar": false, "nearest_neighbours_Å": {"Rb–Te": 3.5, "Rb–Rb": 3.9}, "neighbours": {"Rb1": "8 Rb (2 at 3.90 and 6 at 4.00 Å) and 6 Te at 4.00 Å [RbTe₆ octahedron, angles 82 to 98°]", "Rb2": "5 Te (3 at 3.50 and 2 at 3.90 Å) and 6 Rb at 4.00 Å [RbTe₅ trigonal bipyramid]", "Te": "11 Rb (3 at 3.50, 2 at 3.90 and 6 at 4.00 Å)"}, "lowest_mixture_of_other_formulas": [{"formula": "Rb5Te3", "space_group": "I4/m", "share_of_atoms": 0.889, "formation_energy_eV_per_atom": -1.175, "structure_is_by_analogy": true}, {"formula": "Rb", "share_of_atoms": 0.111}], "energy_above_that_mixture_meV_per_atom": -143}, "measured": ["Measured on Rb2Te (phase not stated): band gap 3.3 eV.", "Measured on Rb2Te (phase not stated): density 3.62 g/cm³ (pycnometric)."], "structure": {"cell": {"a": 6.056, "c": 7.795}, "sites": [["Rb", "2a", 0, 0, 0], ["Rb", "2c", "1/3", "2/3", 0.25], ["Te", "2d", "1/3", "2/3", 0.75]], "relaxed_in": "r²SCAN+rVV10", "before_relaxation": {"source": "a calculated one from the Materials Project", "space_group": "P6_3/mmc", "cell": {"a": 6.106, "c": 7.953}, "sites": [["Rb", "2a", 0, 0, 0], ["Rb", "2c", "1/3", "2/3", 0.25], ["Te", "2d", "1/3", "2/3", 0.75]]}}, "notes_on_the_results": {"notes": ["The crystal lies 10 meV per atom above another structure of this formula, one from the Materials Project in space group Pnma. That structure has a formation energy of −1.198 eV per atom and 44.9 Å³ per atom, and is listed with 12 atoms in its primitive cell. On its own mesh of k-points, that structure's gap is 2.2 eV in r²SCAN+rVV10.", "The relaxed crystal is itself among the listed phases, one from the Materials Project, and the Materials Project or the COD lists a sample in its space group.", "No moments survive from a start with parallel spins.", "The band gap is direct, at Γ."]}, "run_times": {"relaxation_and_ground_state": ["r²SCAN+rVV10 single point, 2 runs (6 atoms, 48 k-points): 6 s (spin-polarised) and 6 s on 4 vCPUs (AMD EPYC).", "r²SCAN+rVV10 relaxation, 2 runs (6 atoms): 6 s (48 k-points, 5 steps) and 8 s (180 k-points, 2 steps) on 4 vCPUs (AMD EPYC).", "r²SCAN+rVV10 single point with band energies, 2 runs (6 atoms, 48 k-points): 9 s (bands at 3 k-points) and 10 s (bands at 52 k-points) on 4 vCPUs (AMD EPYC).", "r²SCAN+rVV10+SOC single point with band energies (6 atoms, 48 k-points, bands at 8 k-points): 13 s on 4 vCPUs (AMD EPYC).", "r²SCAN+rVV10+SOC single point with band energies (6 atoms, 48 k-points, with a search for the band edges over many further k-points): 7 s on 16 vCPUs (AMD EPYC).", "Together these used 5.7 vCPU-minutes."]}}